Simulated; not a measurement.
{"formula": "CrC3N3H6S6", "space_group": "R-3", "property": "relaxed structure and formation energy", "method": {"name": "r²SCAN+rVV10", "program": "dft", "known_error": "On molecular and organic crystals with hydrogen in our tests, none with a Hubbard U, it put 14 formation energies 0.1 eV per atom below their measured enthalpies, and made volumes 5% too small, on average. Its competing phases and elements may have used any of our builds. Put on one zero, their energies agreed within 0.13 meV per atom in nine of ten, but about one magnetic run in fifty ended in another state."}, "notes": ["The hull is built from a list of measured and predicted phases of these elements, in the same method. Most of those were relaxed by a learned potential and then loosely by DFT, which in a few left the potential's cell as it was.", "In our tests the cohesive energies of 22 transition metals missed by 0.4 eV per atom on average, and a compound carries its elements' errors in proportion.", "The formation energy leaves out zero-point energy, which matters with so much hydrogen, and in our tests those of compounds rich in N–H bonds lay 0.06 to 0.19 eV per atom below their measured enthalpies.", "The cohesive energy is relative to free atoms, and not to free molecules.", "A label such as H1 counts that element's sites, in the structure's order.", "Our list of phases has no other structure of this formula, so none was compared.", "Without a U, the gap in r²SCAN+rVV10 of a compound with moments on an open d shell can be several times too narrow.", "r²SCAN+rVV10 can choose the wrong magnetic order, or give one to a crystal that really has none."], "caution": "Some of these results are doubtful; see the notes after them.", "structure": {"cell": {"a": 13.259, "c": 11.097}, "sites": [["Cr", "6c", 0, 0, 0.2448], ["C", "18f", 0.0266, 0.2253, 0.2519], ["N", "18f", 0.0015, 0.3773, 0.9252], ["H", "18f", 0.0056, 0.3551, 0.3245], ["H", "18f", 0.0322, 0.7586, 0.4706], ["S", "18f", 0.0482, 0.877, 0.6393], ["S", "18f", 0.08, 0.1809, 0.1357]], "relaxed_in": "r²SCAN+rVV10", "before_relaxation": {"source": "a calculated one from the Materials Project", "space_group": "R-3", "cell": {"a": 13.68, "c": 12.552}, "sites": [["Cr", "6c", 0, 0, 0.2476], ["C", "18f", 0.0197, 0.2164, 0.2509], ["N", "18f", 0.014, 0.3792, 0.9207], ["H", "18f", 0.0015, 0.3438, 0.3163], ["H", "18f", 0.03, 0.74, 0.4712], ["S", "18f", 0.0455, 0.8797, 0.6487], ["S", "18f", 0.0691, 0.1718, 0.1474]]}}, "values": {"formation_energy_eV_per_atom": -0.237, "energy_above_hull_meV_per_atom": 84, "cohesive_energy_eV_per_atom": 4.12, "band_gap_eV": 2.4, "gap_is_direct": false, "least_direct_gap_eV": 2.41, "density_g_per_cm3": 1.94, "volume_Å3_per_atom": 14.82, "magnetic_order": "ferromagnetic", "kind_of_order_is_decided_in_this_method": false, "net_moment_μB_per_formula_unit": 3.0, "dimensions_of_bonding": 0, "is_polar": false, "nearest_neighbours_Å": {"N–H": 1.01, "C–N": 1.32, "C–S": 1.71, "Cr–S": 2.4}, "neighbours": {"Cr": "6 S (3 at 2.40 and 3 at 2.41 Å) [CrS₆ octahedron, angles 74 to 97°]", "C": "1 N at 1.32 Å and 2 S at 1.71 Å", "N": "2 H at 1.01 and 1.02 Å (118° apart) and 1 C at 1.32 Å", "H1": "1 N at 1.01 Å, facing 1 N at 3.07 Å (N–H···N 133°, beyond van der Waals contact)", "H2": "1 N at 1.02 Å, facing 1 S at 2.38 Å (N–H···S 165°)", "S1 and S2": "1 C at 1.71 Å and 1 Cr at 2.40 to 2.41 Å (C–S–Cr 85°)"}, "lowest_mixture_of_other_formulas": [{"formula": "(NH4)2S5", "space_group": "P2_1/c", "share_of_atoms": 0.592, "formation_energy_eV_per_atom": -0.3, "structure_is_from": "the Materials Project"}, {"formula": "C", "share_of_atoms": 0.158}, {"formula": "Cr2S3", "space_group": "R-3", "share_of_atoms": 0.132, "formation_energy_eV_per_atom": -1.059, "structure_is_from": "the Materials Project"}, {"formula": "N2", "space_group": "P4_2/mnm", "share_of_atoms": 0.079, "formation_energy_eV_per_atom": -0.047, "structure_is_from": "the Materials Project"}, {"formula": "S", "share_of_atoms": 0.04}], "energy_above_that_mixture_meV_per_atom": 84}, "notes_on_the_results": {"notes": ["DFT reaches this structure both by itself and after a learned potential has taken the relaxation's first steps. No distortion of lower symmetry was looked for, except any that an order of spins or orbitals brings, so the crystal may be unstable against one.", "The lowest orders that were compared lie within 1 meV per magnetic atom of each other, so in this method the crystal would order only below about 10 K, if at all, unless other pairs of spins couple more strongly.", "Through its 6 S, Cr shares edges with 3 C. Through its 1 N and 2 S, C shares an edge with 1 Cr.", "The strongest bonds, judged by their lengths, form separate CrC₃N₃H₆S₆ groups, and the shortest contact between those is H–S at 2.38 Å. Between atoms other than H it is N–S at 3.35 Å.", "The formation energy is relative to antiferromagnetic bcc Cr, graphite, N₂ molecules, H₂ molecules and orthorhombic S₈.", "The relaxed crystal is itself among the listed phases, one from the Materials Project, and the Materials Project or the COD lists a sample in its space group.", "The magnetic order is undecided, since the lowest states are too close to rank with confidence.", "The gap depends on the order: in r²SCAN+rVV10 and on the same k-points, another state, with opposed spins and no net moment, has a gap that is 0.15 eV wider.", "The band gap is indirect, from Γ to a point near k = (0.26, −0.07, 0.32). At their nearest, the two edges' k-points lie 0.22 Å⁻¹ apart. Both edges of the gap belong to the majority spin. The least direct gap within one spin lies at a point near k = (0.09, −0.04, 0.17). Here k is in the reciprocal axes of the conventional cell."]}, "run_times": {"relaxation_and_ground_state": ["The learned potential PET-OMat, first guess at the structure, which DFT may not use (38 atoms): 9 s on 4 vCPUs (Intel Xeon).", "r²SCAN+rVV10 single point, 21 runs: from 4 s (38 atoms, 3×3×3 k-mesh, light settings) to 60 s (76 atoms, 56 k-points, spin-polarised, light settings) on 16 vCPUs, summing to 7.0 min.", "r²SCAN+rVV10 relaxation, 7 runs (spin-polarised): from 12 s (38 atoms, 100 k-points, 2 steps) to 2.2 min (76 atoms, 64 k-points, 2 steps) on 16 vCPUs, summing to 4.7 min.", "r²SCAN+rVV10 single point with band energies, 3 runs (38 atoms, 128 k-points, spin-polarised): from 27 s to 45 s (both of those: bands at 41 k-points) on 16 vCPUs, summing to 1.8 min.", "Together these used 3.6 vCPU-hours."]}}